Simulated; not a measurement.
{"formula": "Fe3Ga", "space_group": "P6_3/mmc", "property": "vacancy", "of": {"defect": "Fe vacancy", "charge": 0}, "method": {"name": "r²SCAN supercell, relaxed in a fixed cell", "program": "dft", "known_error": "In 25 pure metals the vacancy's energy was 0.3 eV from the measured one on average and up to 1.1 eV off; no alloy or metallic compound was checked, and of magnetic compounds only two oxides, whose O vacancies were 0.3 and 0.9 eV too high."}, "notes": ["It is in a ferromagnetic supercell of 64 atoms that repeats every 9.9 Å.", "In the compound the chemical potential of Fe is at most its element's, and wherever it is lower, the vacancy costs less by as much.", "The remaining notes are on the crystal's structure and ground state.", "A real form can lie above another if it is made at high pressure or temperature. DFT can also misrank two forms, as r²SCAN puts rutile above anatase, and hcp Co above bcc.", "r²SCAN puts the magnetic metals Cr, Fe and Co too low in energy beside many of their compounds, so one that has been made can seem unstable, most of all where that element is among its competing phases.", "r²SCAN can give a metal moments that are too large, or that the real one lacks, and can choose the wrong order."], "caution": "Some of these results are doubtful; see the notes after them.", "structure": {"cell": {"a": 5.163, "c": 4.228}, "sites": [["Fe", "6h", 0.8405, 0.681, 0.25], ["Ga", "2c", "1/3", "2/3", 0.25]], "relaxed_in": "r²SCAN", "starting_structure": "a calculated one from the Materials Project"}, "values": {"formation_energy_with_its_atom_put_in_its_element_eV": 1.36, "the_same_with_no_atom_moved_eV": 1.54, "element_as": "ferromagnetic bcc Fe (space group Im-3m)", "change_of_net_moment_muB": null}, "ground_state": {"method": "r²SCAN", "program": "dft", "energy_above_hull_meV_per_atom": 38, "magnetic_order": "ferromagnetic"}, "notes_on_the_results": {"notes": ["The energy with no atom moved is rough, since it adds the gain by relaxing as found on the relaxation's coarser k-points.", "Relaxing moves the nearest atoms: 8 Fe by between 0.11 Å inwards and 0.15 Å outwards; 4 Ga by 0.04 to 0.14 Å inwards.", "The defect could be counted from the undistorted perfect supercell, which has 118.3 μB, or from the one relaxed without it, which has 120.6, so its moment is unsure.", "The vacancy is set against the supercell relaxed without it, which lies 0.10 eV under the undistorted crystal. A learned potential (PET-OMat) gave DFT its first guess, and found no other low minimum by pushing the atoms around this vacancy.", "The remaining notes are on the crystal's structure and ground state.", "The crystal lies 38 meV per atom above another structure of this formula, a measured one (COD 1525358) in space group Pm-3m."]}, "run_times": {"this_property": ["The learned potential PET-OMat, relaxations of a supercell with a vacancy (63 atoms, 1 defect position): 37 s on 16 vCPUs (AMD EPYC).", "r²SCAN relaxation in a fixed cell, 2 runs (3×3×3 k-mesh, spin-polarised): 3.8 min (64 atoms, 5 steps) and 6.0 min (63 atoms, 9 steps) on 16 vCPUs (AMD EPYC).", "r²SCAN single point, 2 runs (8 atoms, spin-polarised): 22 s (216 k-points) and 41 s (1,728 k-points) on 4 vCPUs (Intel Xeon).", "r²SCAN single point, 2 runs (spin-polarised): 2.2 min (63 atoms, 3×3×3 k-mesh) and 13 min (64 atoms, 6×6×6 k-mesh) on 16 vCPUs (AMD EPYC).", "r²SCAN single point (63 atoms, 6×6×6 k-mesh, spin-polarised): 7.8 min on 32 vCPUs (AMD EPYC).", "Together these used 11 vCPU-hours.", "Its runs, timed or not, include those on the perfect crystal, but not any shared ones behind its element's energy."]}}